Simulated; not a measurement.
{"formula": "Mg5Pd2", "space_group": "P6_3/mmc", "property": "electric field gradients and quadrupole couplings", "method": {"name": "r²SCAN", "program": "our DFT code", "known_error": "In our tests on 74 crystals, 83 quadrupole couplings of various elements lay typically 10% from the measured ones, and within 25% four times in five, though small ones can be far off."}, "notes": ["The gradients are for atoms at rest. Vzz is the tensor's principal value of largest size. A coupling is the size of eQVzz/h, for the isotope's tabulated quadrupole moment Q (Stone, IAEA, INDC(NDS)-0833, 2021). A site's number counts its element's sites in the structure's order."], "caution": "Some of these results are doubtful; see the notes after them.", "structure": {"cell": {"a": 8.667, "c": 8.125}, "sites": [["Mg", "2a", 0, 0, 0], ["Mg", "6h", 0.5403, 0.0806, 0.25], ["Mg", "12k", 0.1931, 0.3862, 0.0627], ["Pd", "2c", "1/3", "2/3", 0.25], ["Pd", "6h", 0.8772, 0.7544, 0.25]], "relaxed_in": "r²SCAN", "starting_structure": "a measured one from the Crystallography Open Database"}, "values": {"sites": {"Mg1": {"Vzz_1e21_V_per_m2": -0.69, "asymmetry": 0.0, "Vzz_axis": "along c", "isotope": "25Mg", "quadrupole_coupling_size_MHz": 3.32, "highest_NQR_line_MHz": 0.996}, "Mg2": {"Vzz_1e21_V_per_m2": -2.5, "asymmetry": 0.61, "Vzz_axis": "at right angles to c (towards a neighbouring Pd)", "isotope": "25Mg", "quadrupole_coupling_size_MHz": 12.0, "highest_NQR_line_MHz": 3.39}, "Mg3": {"Vzz_1e21_V_per_m2": -1.53, "asymmetry": 0.34, "Vzz_axis": "at 13° to its shortest bond (to Pd)", "isotope": "25Mg", "quadrupole_coupling_size_MHz": 7.34, "highest_NQR_line_MHz": 2.16}, "Pd1": {"Vzz_1e21_V_per_m2": null}, "Pd2": {"Vzz_1e21_V_per_m2": -5.02, "asymmetry": 0.42, "isotope": "105Pd", "quadrupole_coupling_size_MHz": 80.1, "highest_NQR_line_MHz": 23.3}}}, "ground_state": {"method": "r²SCAN", "program": "our DFT code", "energy_above_hull_meV_per_atom": 0, "magnetic_order": "none"}, "notes_on_the_results": {"notes": ["In 10²¹ V/m², Vzz comes out as +1.51 (asymmetry 0.00) at Pd1. That isn't given as a value, since it changes much with the k-points.", "At Mg1, a coarser mesh of k-points changes the gradient by 9%.", "At Mg3, a coarser mesh of k-points changes the gradient by 7%.", "The gradient at Pd2 is what is left of large parts that cancel. In our repeats of gradients over 0.3 × 10²¹ V/m² that passed our other checks, our DFT code's and VASP's sizes differed by over a quarter at 3 of 36 sites of Pd and 12 of 55 of Pt.", "At Pd2, a coarser mesh of k-points may change the gradient by up to a quarter, or by 0.04 × 10²¹ V/m² where it is small.", "The remaining notes are on the crystal's structure and ground state.", "Learned potentials relaxed some other structures of this formula and put them higher, and DFT didn't calculate them, so one may still be lower."]}, "run_times": {"this_property": ["Our DFT code, r²SCAN single point with electric field gradients, 2 runs (28 atoms): 12 s (5×5×5 k-mesh) and 20 s (252 k-points) on 16 vCPUs (AMD EPYC)."]}}